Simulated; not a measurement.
{"formula": "CH3Cl", "space_group": "Cmc2_1", "property": "refractive index and optical absorption", "method": {"name": "r²SCAN+rVV10 by independent particles, moved to HSE06's gap, without excitons, local fields, phonons or spin–orbit coupling", "program": "dft", "known_error": "In our tests on three crystals of molecules or rare-gas atoms the refractive index was 6 to 9% too high, partly because their relaxed cells are denser than the measured ones."}, "notes": ["The onsets rest on HSE06's gap, which is too narrow in such crystals, and leave out excitons, which lower a real edge and so take back much of that error, or reverse it. In our two tests, that gap lay 0.3 and 0.4 eV above the measured edge of absorption.", "Coordinates of k are in the reciprocal axes of the conventional cell.", "The remaining notes are on the crystal's structure and ground state.", "In a crystal of molecules, the gap in r²SCAN+rVV10 was typically 35 to 45% narrower than by G₀W₀ in our tests."], "values": {"refractive_index_at_long_wavelengths": 1.59, "electronic_permittivity": 2.54, "refractive_index_at_589_nm": 1.61, "refractive_index_at_589_nm_by_polarisation": {"along a": 1.55, "along b": 1.63, "along c": 1.64}, "birefringence_at_long_wavelengths": 0.089, "birefringence_at_589_nm": 0.094, "abbe_number": 63, "onset_of_direct_absorption_at_1_per_μm_eV": 7.28, "onset_above_band_gap_eV": 0.13, "onset_of_direct_absorption_at_10_per_μm_eV": 7.72, "direct_absorption_at_589_nm_per_μm": 0, "efficiency_of_an_ideal_solar_cell_0.5_μm_thick_by_direct_absorption_percent": 0.0}, "structure": {"cell": {"a": 6.201, "b": 4.93, "c": 7.328}, "sites": [["C", "4a", 0, 0.1194, 0], ["H", "4a", 0, 0.0782, 0.4346], ["H", "8b", 0.1448, 0.1479, 0.0813], ["Cl", "4a", 0, 0.373, 0.8238]], "relaxed_in": "r²SCAN+rVV10", "starting_structure": "a calculated one from the Materials Project"}, "ground_state": {"method": "r²SCAN+rVV10", "program": "dft", "energy_above_hull_meV_per_atom": 65, "magnetic_order": "none"}, "notes_on_the_results": {"notes": ["Every transition is moved up by 1.11 eV, which makes the least direct gap 7.24 eV, as in HSE06. The band gap in HSE06 is 7.15 eV, and without phonons nothing is absorbed between the two.", "The transition across r²SCAN+rVV10's least direct gap, at a point near k = (0, 0.34, 0), is weak: its Kane energy 2|p|²/m is 0.48 eV, as a mean over polarisations (1.5 along a, 0.00 along b and 0.00 along c). No transition at that point up to 3.0 eV higher has a mean Kane energy of 1 eV.", "Some polarisation reaches 1 per μm at 7.25 eV, and at 7.50 eV all of them do, a spread of 0.26 eV. By axis, it is first reached at 7.25 eV along a, 7.50 eV along b and 7.29 eV along c.", "Up to 14 eV, the mean ε₂, smoothed by 0.1 eV, has peaks of 1.1 at 8.2 eV, 8.8 at 11.0 eV and 3.5 at 13.7 eV."]}, "run_times": {"this_property": ["HSE06 single point with band energies (10 atoms, 63 k-points, bands at 8 k-points): 14 s on 16 vCPUs (Intel Xeon).", "r²SCAN+rVV10 single point with independent-particle optics (10 atoms, 144 k-points, 72-point k-mesh for the optics, 43 bands, k·p interpolation between the k-points): 33 s on 4 vCPUs (Intel Xeon).", "r²SCAN+rVV10 single point with independent-particle optics (10 atoms, 144 k-points, 1 k-point for the optics, 20 empty bands): 29 s on 4 vCPUs (Intel Xeon).", "Together these used 7.9 vCPU-minutes."]}}